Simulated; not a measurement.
{"formula": "C10H10N4O6", "space_group": "Fdd2", "property": "effective masses", "method": {"name": "r²SCAN+rVV10 without spin–orbit coupling or phonons, as the bare bands' conductivity masses, averaged over each edge's carriers at 300 K", "program": "The DFT code and BoltzTraP2 26.3.1"}, "notes": ["A carrier's mass is the harmonic mean over directions.", "The distance to the next band is the least at one k-point, among the states within 0.1 eV of the edge.", "A density-of-states mass gives the effective density of states at 300 K, and can lie under the conductivity mass where a band isn't parabolic.", "Values are capped at 50 mₑ. A heavier mass is only rough, and the interpolation's noise can make it far too light.", "Coordinates of k are in the reciprocal axes of the conventional cell.", "The remaining notes are on the crystal's structure and ground state.", "In a crystal of molecules, the gap in r²SCAN+rVV10 was typically 35 to 45% narrower than by G₀W₀ in our tests."], "values": {"electron_mass_mₑ": 5.3, "electron_masses_by_direction_mₑ": {"along c": 2.0, "along b": 28, "along a": 37}, "electron_density_of_states_mass_mₑ": 5.7, "effective_density_of_conduction_states_at_300_K_per_cm3": 3.5e+20, "conduction_bottom_at": "near k = (0, 0, 0.5)", "distance_to_the_next_conduction_band_eV": 0.0, "hole_mass_mₑ": "over 50", "hole_masses_by_direction_mₑ": {"along c": "over 50", "along b": "over 50", "along a": "over 50"}, "hole_density_of_states_mass_mₑ": 23, "effective_density_of_valence_states_at_300_K_per_cm3": 2.8e+21, "valence_top_at": "Γ", "distance_to_the_next_valence_band_eV": 0.0}, "structure": {"cell": {"a": 23.368, "b": 27.075, "c": 3.499}, "sites": [["C", "16b", 0.0312, 0.0038, 0], ["C", "16b", 0.054, 0.0494, 0.1074], ["C", "16b", 0.0681, 0.4658, 0.3896], ["C", "16b", 0.1124, 0.0559, 0.1001], ["C", "16b", 0.1238, 0.2247, 0.131], ["H", "16b", 0.0271, 0.0796, 0.2023], ["H", "16b", 0.0522, 0.43, 0.299], ["H", "16b", 0.0588, 0.2762, 0.2232], ["H", "16b", 0.0929, 0.1978, 0.0339], ["H", "16b", 0.1168, 0.34, 0.4307], ["O", "16b", 0.0073, 0.2061, 0.7337], ["O", "16b", 0.0296, 0.3589, 0.9616], ["O", "16b", 0.0614, 0.1438, 0.5941], ["N", "16b", 0.013, 0.1631, 0.5945], ["N", "16b", 0.1034, 0.269, 0.2347]], "relaxed_in": "r²SCAN+rVV10", "starting_structure": "a measured one from the Crystallography Open Database"}, "ground_state": {"method": "r²SCAN+rVV10", "program": "dft", "energy_above_hull_meV_per_atom": 453, "magnetic_order": "none"}, "notes_on_the_results": {"notes": ["Holes, whose edge lies at Γ: 53 mₑ along c, 150 along b and 190 along a, with a harmonic mean of 98. Their density-of-states mass, with all bands and valleys, is 23.3 mₑ. At the edge's own wavevector, the next band lies 0.02 eV lower. Among the states within 0.1 eV of the edge, that vertical distance falls to zero."], "on_the_method": {"known_error": "We have no test on crystals of molecules or on bands as narrow as its electrons' and holes', whose masses depend strongly on the functional, and whose real carriers often hop as small polarons."}}, "run_times": {"this_property": ["r²SCAN+rVV10 single point with band energies, 5 runs (60 atoms, 20 k-points): from 25 s (bands at 6 k-points) to 3.3 min (bands at 320 k-points) on 16 vCPUs (Intel Xeon), summing to 8.0 min.", "BoltzTraP2, band interpolation and Boltzmann transport (60 atoms, 6 bands, 73 irreducible k-points): 3 s on 4 vCPUs (AMD EPYC).", "Together these used 2.1 vCPU-hours."]}}